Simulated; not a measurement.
{"step": "Rh(EtCp)(chd)* + O* → Rh(cyclo[C(CHCH3)CHCHCHCH])(chd)* + OH*", "abbreviations": {"EtCp": "ethylcyclopentadienyl, C7H9", "chd": "1,3-cyclohexadiene, C6H8"}, "face": "Rh(111)", "about": "Part of a network of reactions for the thermal atomic layer deposition of Rh on itself. The slab was cut from the crystal at rev-vdW-DF2's lattice (a = 3.811 Å), and is 6.6 Å thick, with its lowest 50% of atoms held. In rev-vdW-DF2's tests of this slab with Cl, CO and an adatom, a finer k-mesh than the energies' moved an energy of adsorption by up to 0.01 eV (0.6%), a wider cell (where the site was the same) by 0.04 eV (2.1%), and more held layers by 0.06 eV (3.0%), where the percentages are of those energies' mean size. The clean slab has no moment in rev-vdW-DF2, but r²SCAN+rVV10 has a magnetic state that is 3 meV an atom lower, which isn't used.", "method": "Plane-wave PAW DFT in our DFT code. rev-vdW-DF2 made the structures and vibrations, from starts that learned potentials proposed, and r²SCAN+rVV10, optB88-vdW and RPBE are single points on those structures. optB88-vdW is close kin to rev-vdW-DF2, so their agreement shows little, and RPBE has no dispersion, so it binds large fragments too weakly. A star marks what is adsorbed. Each fragment is alone in its cell on a clean face, where a film that grows is crowded and rough. Energies are electronic, with no zero-point energy unless they say so. The slab is Rh100, with its lowest 50 atoms held, in a cell of 1.57 nm² by 27.5 Å, with a dipole correction. Its k-mesh is 2×2 shifted for structures and 3×3 for energies, which are extrapolated from a Gaussian smearing of 0.2 eV. Each energy had a search for lower electronic states. rev-vdW-DF2's also tested for a magnet, and the other methods have spin only where it found one. Wavenumbers are with the slab held still, so by the reduced mass the stretch of a bond to one of its atoms is too low, by up to about half where that atom is much the lighter. Reactants and products are each at their lowest found, and apart, from runs that aren't among those timed here. For a metal complex that any cycle doses, a whole silane, H2, O2, O3 and N2O, that is only among the forms in which it lands from the gas. Atoms count as bonded within 1.22 times the sum of their covalent radii plus 0.1 Å, and hollows of different stacking aren't told apart.", "search": "The learned potential PET-MAD began 18 scans and 40 guesses with the bonds half made, and refined the lowest, which it also tried at 24 other places. Another learned potential climbed from 32 copies of the lowest tops. DFT tried 4 of the lowest paths, and a lower one may exist. Moves between sites and conformers are taken to be faster than the step. One calculator jumped between all these structures, which is the likely cause of any warning on its trajectory's energy.", "known_errors": ["Against 15 barriers of small molecules on Ru, Rh, Ir and NiAl, derived from measurements (three are those of functionals that match molecular beams, one of them RPBE), the mean absolute error was 0.41 eV (46% of the mean size) in rev-vdW-DF2, 0.50 (55%) in r²SCAN+rVV10, 0.35 (39%) in optB88-vdW and 0.16 (18%) in RPBE. On average rev-vdW-DF2 put the 7 from the gas 0.56 eV (77%) too low, the 5 splittings on the surface 0.29 eV (31%) too low and the 3 recombinations 0.28 eV (22%) too high. In rev-vdW-DF2, 29 differences between them of over 0.2 eV (0.87 on average) were 58% off, and 86% had the right sign. So rev-vdW-DF2 missed our pass mark (0.2 eV and 25%, with differences under 50% off and 85% right in sign). RPBE met it. Trends between faces are barely tested. No measured case had a halogen, a precursor or a large ligand, or was on Mo or a silicide.", "In all 26 whole reactions that were checked against tabulated enthalpies (of metal halides, carbonyls and RuO₄), all four methods put the way from the gaseous precursor to the film too far uphill, by a mean 1.6 to 1.9 eV a molecule (47% to 57% of the mean size). Their spread doesn't show this error, and how it's shared among the steps is unknown.", "A random 162 steps were searched again on PET-MAD alone, about three times as hard and from another seed. In rev-vdW-DF2 its top was over 0.1 eV lower (about 14% of a typical barrier) in 24, and that much higher in 11. Only 10 of the lower ones were converged saddles that lead to the products, and those were at most 0.5 eV lower.", "As a test of the program alone, VASP made r²SCAN+rVV10 single points on the same structures for 1099 steps of smaller fragments without spin. Its barriers differed from our DFT code's by a mean 0.004 eV (0.6% of their mean size), and by at most 0.03."], "outcome": "The top is a saddle that was converged on DFT's forces, with a negative curvature along its mode. DFT relaxations from its two sides gave the structures before and after it. Those could stop at 0.05 eV/Å, so either may be a shelf and no true minimum.", "top_above_the_reactants_eV": {"rev-vdW-DF2": 1.06, "r²SCAN+rVV10": 1.12, "optB88-vdW": 1.09, "RPBE": 1.09, "range": "0.06 eV, 6% of their mean size (0.06 eV without RPBE)"}, "reaction_energy_eV": {"rev-vdW-DF2": -1.85, "r²SCAN+rVV10": -2.14, "optB88-vdW": -1.82, "RPBE": -0.57, "range": "1.57 eV, 98% of their mean size (0.32 eV without RPBE)", "signs": "agree"}, "rates": {"about": "By transition-state theory, at kT/h over the highest in free energy of the top and the two sides, with no tunnelling, diffusion or count of equivalent paths. Where two fragments meet, a constant is per site, and is to be multiplied by both coverages. The adsorbate's atoms vibrate harmonically on a rigid slab, with imaginary modes and those under 50 cm⁻¹ raised to that, which understates the entropy of what is loosely bound.", "°C": [200, 300, 400], "forward": {"rev-vdW-DF2_zero_point_change_to_the_top_eV": -0.15, "rev-vdW-DF2_prefactor_over_the_top_at_300_°C_per_s": "7.7e+12", "log10_rate_constant_per_s": {"rev-vdW-DF2": [3.2, 4.9, 6.2], "r²SCAN+rVV10": [2.5, 4.3, 5.7], "optB88-vdW": [2.8, 4.6, 5.9], "RPBE": [2.8, 4.6, 5.9], "range": [0.7, 0.6, 0.5], "range_without_RPBE": [0.7, 0.6, 0.5]}}, "backward": {"rev-vdW-DF2_zero_point_change_to_the_top_eV": -0.09, "rev-vdW-DF2_prefactor_over_the_top_at_300_°C_per_s": "2.9e+14", "log10_rate_constant_per_s": {"rev-vdW-DF2": [-15.7, -10.4, -6.6], "r²SCAN+rVV10": [-19.5, -13.5, -9.3], "optB88-vdW": [-15.7, -10.4, -6.6], "RPBE": [-2.4, 0.6, 2.7], "range": [17.1, 14.1, 12.0], "range_without_RPBE": [3.8, 3.1, 2.7]}}}, "in_rev-vdW-DF2": {"apart": {"Rh(EtCp)(chd)*": "C to 1 Rh (×4)", "O*": "O to 3 Rh", "Rh(cyclo[C(CHCH3)CHCHCHCH])(chd)*": "Rh to 3 Rh; C to 1 Rh (×7)", "OH*": "O to 3 Rh"}, "along_the_path": {"before": {"eV_against_the_top_on_the_structures_mesh": -1.0, "parting_C6–H8_Å": 1.1, "forming_H8–O32_Å": 2.25, "bonded": "C to 1 Rh (×3); H to 1 Rh; O to 3 Rh"}, "top": {"eV_against_the_top_on_the_structures_mesh": 0.0, "parting_C6–H8_Å": 1.47, "forming_H8–O32_Å": 1.12, "bonded": "C to 1 Rh (×4); O to 3 Rh"}, "after": {"eV_against_the_top_on_the_structures_mesh": -0.79, "parting_C6–H8_Å": 4.2, "forming_H8–O32_Å": 0.98, "bonded": "C to 1 Rh (×5); O to 2 Rh"}}, "at_the_top": {"bonds_to_the_slab_Å": {"C10–Rh(s)": [2.2], "C12–Rh(s)": [2.2], "C14–Rh(s)": [2.27], "C16–Rh(s)": [2.28], "O32–Rh(s)": [2.06, 2.11, 2.13]}, "own_bonds_Å": {"C2–C6": 1.51, "Rh1–C9": 2.34, "C6–C9": 1.41, "C9–C10": 1.49, "Rh1–C12": 2.28, "C10–C12": 1.49, "Rh1–C14": 2.25, "C12–C14": 1.48, "Rh1–C16": 2.33, "C9–C16": 1.47, "C14–C16": 1.47, "Rh1–C18": 2.11, "Rh1–C20": 2.1, "C18–C20": 1.44, "Rh1–C22": 2.13, "C20–C22": 1.43, "C22–C24": 1.51, "C24–C27": 1.54, "Rh1–C30": 2.16, "C18–C30": 1.42, "C27–C30": 1.51}, "bader_charge_e": -0.45, "bader_charges_e": {"Rh1": 0.46, "C2": 0.03, "C6": -0.11, "C9": -0.08, "C10": -0.1, "C12": -0.2, "C14": -0.17, "C16": -0.15, "C18": -0.08, "C20": -0.09, "C22": -0.06, "C24": 0.06, "C27": 0.06, "C30": -0.06, "O32": -0.93}, "work_function_eV": {"clean": 5.42, "with_it": 3.84}, "d_band_centre_of_the_bonded_atoms_when_clean_eV": -1.77, "largest_move_of_a_slab_atom_Å": 0.16, "wavenumbers_cm-1": "784i 31 39 42 56 66 81 98 119 129 147 151 166 223 240 254 290 296 309 337 368 386 433 440 446 494 512 543 565 585 605 621 649 743 773 798 806 812 820 838 843 867 872 875 886 910 918 932 970 976 987 994 998 999 1042 1050 1075 1106 1129 1143 1167 1183 1211 1221 1241 1254 1258 1296 1303 1324 1326 1366 1392 1405 1415 1432 1438 1446 1450 1523 2901 2908 2914 2959 2960 2966 2975 2999 3003 3015 3036 3046 3046 3078 3091 3119", "structure_Å": "Rh1 0.00 0.00 4.21; C2 -0.21 -3.81 4.02; H3 0.56 -4.09 3.28; H4 0.32 -3.41 4.91; H5 -0.72 -4.73 4.33; C6 -1.19 -2.82 3.45; H7 -2.16 -2.72 3.95; H8 -1.73 -3.63 2.35; C9 -0.76 -1.67 2.76; C10 -1.61 -0.56 2.26; H11 -2.60 -0.42 2.71; C12 -0.70 0.61 2.13; H13 -0.97 1.65 2.37; C14 0.69 0.10 2.07; H15 1.58 0.73 2.18; C16 0.63 -1.33 2.41; H17 1.50 -1.93 2.70; C18 -0.03 -0.12 6.32; H19 -0.79 -0.72 6.82; C20 -0.31 1.22 5.89; H21 -1.29 1.69 6.06; C22 0.70 1.82 5.08; H23 0.44 2.74 4.55; C24 2.17 1.63 5.38; H25 2.76 1.88 4.48; H26 2.48 2.36 6.15; C27 2.47 0.19 5.84; H28 3.19 -0.29 5.16; H29 2.94 0.18 6.84; C30 1.21 -0.65 5.88; H31 1.36 -1.73 6.00; O32 -1.99 -4.16 1.40; Rh(s) -1.97 -1.04 0.15; Rh(s) -0.63 1.27 0.03; Rh(s) 0.78 -1.11 0.15; Rh(s) -1.95 -5.81 0.04; Rh(s) -3.33 -3.40 0.05; Rh(s) -0.59 -3.44 0.00"}}, "notes": ["Rh(EtCp)(chd)* is taken as it lands from the gas, with no full bond from its Rh to the slab. A form with one may be much lower, and may be the one in which it lands on another face.", "Whatever has over nine atoms other than H is in a wider cell than the rest. Each energy is taken against its own cell's clean slab."], "doubts": ["Some of these results are doubtful; see the notes after them."], "notes_on_the_results": {"doubts": ["Rh(cyclo[C(CHCH3)CHCHCHCH])(chd)* has a ring that lies on the slab, and holds its Rh by only one carbon, so it's well on the way to splitting."]}, "run_times": ["a search for a fragment's poses with the learned potential PET-MAD (131 atoms): 1,600 s on 16 vCPUs (AMD EPYC).", "a search for a step's saddles with the learned potential PET-MAD (132 atoms): 2,754 s on 16 vCPUs (AMD EPYC).", "rev-vdW-DF2 search for a saddle and its ends in our DFT code, with the learned potential PET-MAD choosing the steps, 2 runs (132 atoms): 6,164 to 6,966 s each on 16 vCPUs (Intel Xeon).", "rev-vdW-DF2 relaxation of a slab in our DFT code (100 atoms): 59 s on 16 vCPUs (AMD EPYC).", "rev-vdW-DF2 single point on a slab in our DFT code, with a search for lower electronic states, 3 runs (100 to 132 atoms): 39 to 1,184 s each on 16 vCPUs (AMD EPYC).", "r²SCAN+rVV10 single point on a slab in our DFT code, with a search for lower electronic states, 2 runs (100 to 132 atoms): 298 to 1,007 s each on 16 vCPUs (AMD EPYC, Intel Xeon).", "optB88-vdW single point on a slab in our DFT code, with a search for lower electronic states, 2 runs (100 to 132 atoms): 86 to 199 s each on 16 vCPUs (AMD EPYC).", "RPBE single point on a slab in our DFT code, with a search for lower electronic states, 2 runs (100 to 132 atoms): 68 to 319 s each on 16 vCPUs (AMD EPYC, Intel Xeon).", "searches for saddles and their ends with a learned potential, and not DFT (132 atoms): 12 s on one shared H100.", "rev-vdW-DF2 force constants of an adsorbate by finite differences in our DFT code, 6 runs (132 atoms): 1,325 to 2,636 s each on 16 vCPUs (AMD EPYC, Intel Xeon)."]}